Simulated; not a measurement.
{"formula": "RaEuTe2", "space_group": "R-3m", "property": "relaxed structure and formation energy", "method": {"name": "r²SCAN+rVV10", "program": "dft", "known_error": "On compounds with a large volume per atom in our tests, it missed measured formation enthalpies by 0.06 eV per atom and volumes by 1.7% on average."}, "notes": ["DFT took every step of the relaxation. No distortion of lower symmetry was looked for, except any that an order of spins or orbitals brings, so the crystal may be unstable against one.", "The hull is built from a list of measured and predicted phases of these elements, in the same method. Most of those were relaxed by a learned potential and then loosely by DFT, which in a few left the potential's cell as it was.", "Our list of phases has no other structure of this formula, so none was compared.", "Nearly all the compounds of Ra from which the hull is built are copies of like elements' compounds, so a missing competing phase is likelier than usual.", "r²SCAN can make the volume of a compound of divalent Eu 5% too small.", "Radium has no stable isotope, so this crystal is radioactive."], "caution": "Some of these results are doubtful; see the notes after them.", "values": {"formation_energy_eV_per_atom": -1.953, "energy_above_hull_meV_per_atom": 30, "cohesive_energy_eV_per_atom": 4.22, "band_gap_eV": 0.0, "states_at_fermi_level_per_eV_per_atom": 0.14, "unenhanced_sommerfeld_coefficient_mJ_per_K2_per_mol_of_atoms": 0.33, "density_g_per_cm3": 6.49, "volume_Å3_per_atom": 40.49, "magnetic_order": "ferromagnetic", "kind_of_order_is_decided_in_this_method": false, "net_moment_μB_per_formula_unit": 7.0, "formation_energy_with_spin_orbit_eV_per_atom": -1.946, "band_gap_with_spin_orbit_eV": 0.0, "states_at_fermi_level_with_spin_orbit_per_eV_per_atom": null, "dimensions_of_bonding": 3, "is_polar": false, "nearest_neighbours_Å": {"Eu–Te": 3.32, "Ra–Te": 3.56}, "neighbours": {"Ra": "6 Te at 3.56 Å [RaTe₆ octahedron, angles 86 to 94°]", "Eu": "6 Te at 3.32 Å [EuTe₆ octahedron, angles 86 to 94°]", "Te": "3 Eu at 3.32 Å and 3 Ra at 3.56 Å"}, "lowest_mixture_of_other_formulas": [{"formula": "EuTe", "space_group": "Fm-3m", "share_of_atoms": 0.5, "formation_energy_eV_per_atom": -1.973, "structure_is_from": "the Materials Project"}, {"formula": "RaTe", "space_group": "Fm-3m", "share_of_atoms": 0.5, "formation_energy_eV_per_atom": -1.994, "structure_is_by_analogy": true}], "energy_above_that_mixture_meV_per_atom": 30}, "structure": {"cell": {"a": 4.838, "c": 23.968}, "sites": [["Ra", "3a", 0, 0, 0], ["Eu", "3b", 0, 0, 0.5], ["Te", "6c", 0, 0, 0.2414]], "relaxed_in": "r²SCAN+rVV10", "before_relaxation": {"source": "a guess, made by putting other elements into another crystal's structure, with its cell estimated from like compounds, by learned potentials and a fit to DFT's volumes", "space_group": "R-3m", "cell": {"a": 5.376, "c": 19.174}, "sites": [["Ra", "3a", 0, 0, 0], ["Eu", "3b", 0, 0, 0.5], ["Te", "6c", 0, 0, 0.2439]]}}, "notes_on_the_results": {"notes": ["The values with spin–orbit coupling rest on a further run, with no atom moved and the spins started along c. All the others leave it out. The states vary steeply with energy near the Fermi level, so their average can be far from the density at that level itself.", "The states at the Fermi level are averaged over about 0.1 eV. Its bands overlap so little that this average may be what gives it most of them, so they and the Sommerfeld coefficient are only rough.", "The crystal's relaxation moved far from the starting structure.", "Through its 6 Te, Ra shares edges with 6 Ra and 6 Eu, and corners with 6 Eu. Through its 6 Te, Eu shares edges with 6 Ra and 6 Eu, and corners with 6 Ra.", "The formation energy is relative to bcc Ra, distorted bcc Eu (antiferromagnetic in r²SCAN+rVV10) and trigonal Te.", "The magnetic order is undecided, since the lowest states are too close to rank with confidence.", "Any gap is under 0.05 eV, as the valence and conduction bands touch or nearly do. r²SCAN puts europium's filled 4f states too high, which often closes a gap, and then makes its magnetic order unreliable. In that functional the crystal's electrons nearly fill whole bands, so the real one may well be a semiconductor.", "With spin–orbit coupling it has no gap, as the valence and conduction bands, of both spins together, overlap by at least 0.02 eV. Without it there is none, as they overlap by at least 0.02 eV. The two overlaps come from different k-points, so a change in them needn't all be the coupling's.", "r²SCAN+rVV10 can choose the wrong magnetic order in a metal."]}, "run_times": {"relaxation_and_ground_state": ["r²SCAN+rVV10 single point, 9 runs (spin-polarised): from 36 s (4 atoms, 108 k-points, light settings) to 1.7 min (8 atoms, 128 k-points, light settings) on 4 vCPUs (Intel Xeon), summing to 8.1 min.", "r²SCAN+rVV10 single point, 5 runs (8 atoms, spin-polarised, light settings): from 21 s (128 k-points) to 80 s (196 k-points) on 16 vCPUs (Intel Xeon), summing to 3.4 min.", "r²SCAN+rVV10 relaxation, 5 runs (spin-polarised): from 30 s (4 atoms, 1,372 k-points, 3 steps) to 2.7 min (4 atoms, 196 k-points, 15 steps) on 16 vCPUs, summing to 7.3 min.", "r²SCAN+rVV10 relaxation (4 atoms, 108 k-points, spin-polarised, 3 steps): 49 s on 4 vCPUs (Intel Xeon).", "r²SCAN+rVV10 single point with band energies, 3 runs (4 atoms, 1,568 k-points, spin-polarised): from 21 s (bands at 8 k-points) to 74 s (bands at 522 k-points) on 16 vCPUs, summing to 2.3 min.", "r²SCAN+rVV10 single point with density of states (4 atoms, 864 k-points, spin-polarised): 42 s on 16 vCPUs (Intel Xeon).", "r²SCAN+rVV10+SOC single point with density of states (4 atoms, 864 k-points): 78 s on 16 vCPUs (AMD EPYC).", "r²SCAN+rVV10+SOC single point with band energies (4 atoms, 864 k-points, bands at 15 k-points): 68 s on 16 vCPUs (AMD EPYC).", "Together these used 4.9 vCPU-hours."]}}